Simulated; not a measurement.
{"formula": "Mg2In2Se5", "space_group": "P-3m1", "property": "spin–orbit splittings at the band edges", "method": {"name": "r²SCAN with spin–orbit coupling", "program": "dft", "known_error": "In our tests on 11 semiconductors with no atom heavier than tellurium, r²SCAN's split-off energies were typically 5% under the measured ones (in Carrier and Wei, arXiv:cond-mat/0403409), while its gaps are usually too narrow, and its spin splittings have had only one test against measurement (Sakano et al., arXiv:1205.3005)."}, "notes": ["The bands, and so the gap, were made self-consistent with spin–orbit coupling, with no atom moved.", "The crystal has an inversion, which with time reversal keeps every level twofold, so no band's spins are split."], "caution": "The crystal's structure or ground state is in some doubt; see the notes after the results.", "structure": {"cell": {"a": 4.021, "c": 16.431}, "sites": [["Mg", "2d", "1/3", "2/3", 0.0957], ["In", "2d", "1/3", "2/3", 0.6714], ["Se", "1a", 0, 0, 0], ["Se", "2d", "1/3", "2/3", 0.404], ["Se", "2d", "1/3", "2/3", 0.8233]], "relaxed_in": "r²SCAN+rVV10", "starting_structure": "a calculated one, made by putting other elements into a structure from the Materials Project or the Crystallography Open Database and relaxing it with the learned potential PET-OMat"}, "values": {"r²SCAN_gap_without_the_coupling_eV": 1.08, "r²SCAN_gap_with_the_coupling_eV": 0.96, "valence_top_at": "Γ", "conduction_bottom_at": "Γ", "valence_spin_splitting_meV": 0, "valence_spin_splitting_coefficient_α_eV_Å": 0, "conduction_spin_splitting_meV": 0, "conduction_spin_splitting_coefficient_α_eV_Å": 0}, "ground_state": {"method": "r²SCAN+rVV10", "program": "dft", "energy_above_hull_meV_per_atom": 11, "magnetic_order": "none"}, "notes_on_the_results": {"notes": ["Without the coupling, neither edge is a threefold level that lies clear of the other bands, so no split-off energy is given.", "The remaining notes are on the crystal's structure and ground state.", "At its size, the gap in r²SCAN+rVV10 is typically 20 to 40% too narrow, by our tests, and can be under half the real one."]}, "run_times": {"this_property": ["r²SCAN single point, 2 runs (9 atoms): 5 s (72 k-points) and 7 s (225 k-points) on 4 vCPUs.", "r²SCAN single point with band energies, 2 runs (9 atoms, 72 k-points): 6 s (bands at 4 k-points) and 10 s (bands at 59 k-points) on 4 vCPUs.", "r²SCAN+SOC single point with band energies (9 atoms, 72 k-points, with a search for the band edges over many further k-points): 11 s on 16 vCPUs (AMD EPYC).", "Together these used 4.8 vCPU-minutes."]}}